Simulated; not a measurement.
{"formula": "BaGe(IO3)6", "space_group": "R3", "property": "electric field gradients and quadrupole couplings", "method": {"name": "r²SCAN", "program": "dft", "known_error": "In our tests on 74 crystals, 83 quadrupole couplings of various elements lay typically 10% from the measured ones, and within 25% four times in five, though small ones can be far off."}, "notes": ["The gradients are for atoms at rest. Vzz is the tensor's principal value of largest size. A coupling is the size of eQVzz/h, for the isotope's tabulated quadrupole moment Q (Stone, IAEA, INDC(NDS)-0833, 2021). A site's number counts its element's sites in the structure's order.", "Spin–orbit coupling is left out, which can move the gradients at and beside I. In our tests it moved some heavy elements' by next to nothing, and Bi's in Bi₂Se₃ by over half.", "The remaining notes are on the crystal's structure and ground state.", "The gap in r²SCAN is typically 20 to 30% too narrow, by our tests."], "structure": {"cell": {"a": 11.196, "c": 11.206}, "sites": [["Ba", "3a", 0, 0, -0.0109], ["Ge", "3a", 0, 0, 0.3416], ["I", "9b", 0.022, 0.6093, 0.1121], ["I", "9b", 0.0749, 0.3567, 0.897], ["O", "9b", 0.0539, 0.4818, 0.7006], ["O", "9b", 0.0636, 0.525, 0.4603], ["O", "9b", 0.0739, 0.1579, 0.4381], ["O", "9b", 0.1451, 0.762, 0.307], ["O", "9b", 0.1533, 0.0748, 0.2333], ["O", "9b", 0.1957, 0.7966, 0.5529]], "relaxed_in": "r²SCAN", "starting_structure": "a guess, made by putting other elements into another crystal's structure, and relaxing or resizing it with learned potentials"}, "values": {"sites": {"Ba": {"Vzz_1e21_V_per_m2": 9.14, "asymmetry": 0.0, "isotope": "137Ba", "quadrupole_coupling_size_MHz": 52.1, "highest_NQR_line_MHz": 26.1}, "Ge": {"Vzz_1e21_V_per_m2": 0.134, "asymmetry": 0.0, "isotope": "73Ge", "quadrupole_coupling_size_MHz": 0.633, "highest_NQR_line_MHz": 0.106}, "I1": {"Vzz_1e21_V_per_m2": -56.5, "asymmetry": 0.37, "Vzz_axis": "at 52° to its shortest bond (to O)", "isotope": "127I", "quadrupole_coupling_size_MHz": 940, "highest_NQR_line_MHz": 275}, "I2": {"Vzz_1e21_V_per_m2": -57.8, "asymmetry": 0.34, "Vzz_axis": "at right angles to c", "isotope": "127I", "quadrupole_coupling_size_MHz": 961, "highest_NQR_line_MHz": 282}, "O1": {"Vzz_1e21_V_per_m2": 13.7, "asymmetry": 0.08, "isotope": "17O", "quadrupole_coupling_size_MHz": 8.49, "highest_NQR_line_MHz": 2.54}, "O2": {"Vzz_1e21_V_per_m2": 15.8, "asymmetry": 0.12, "isotope": "17O", "quadrupole_coupling_size_MHz": 9.76, "highest_NQR_line_MHz": 2.92}, "O3": {"Vzz_1e21_V_per_m2": 14.3, "asymmetry": 0.57, "isotope": "17O", "quadrupole_coupling_size_MHz": 8.82, "highest_NQR_line_MHz": 2.5}, "O4": {"Vzz_1e21_V_per_m2": 13.9, "asymmetry": 0.14, "isotope": "17O", "quadrupole_coupling_size_MHz": 8.61, "highest_NQR_line_MHz": 2.57}, "O5": {"Vzz_1e21_V_per_m2": 13.5, "asymmetry": 0.48, "isotope": "17O", "quadrupole_coupling_size_MHz": 8.33, "highest_NQR_line_MHz": 2.4}, "O6": {"Vzz_1e21_V_per_m2": 15.3, "asymmetry": 0.29, "isotope": "17O", "quadrupole_coupling_size_MHz": 9.47, "highest_NQR_line_MHz": 2.8}}}, "ground_state": {"method": "r²SCAN", "program": "dft", "energy_above_hull_meV_per_atom": 3, "magnetic_order": "none"}, "notes_on_the_results": {"notes": ["By Löwdin's projections, I1's p orbital along the axis of Vzz holds 1.14 electrons, and the two across it 0.84 each on average; I2's p orbital along the axis of Vzz holds 1.13 electrons, and the two across it 0.84 each on average. These counts move charge from anions to cations, so they compare only between sites with like neighbours, and to about 0.03 electron. In our tests such counts followed large changes of a gradient, but not always those of about 10%."]}, "run_times": {"this_property": ["r²SCAN single point with electric field gradients (26 atoms, 5×5×5 k-mesh): 24 s on 16 vCPUs (Intel Xeon).", "r²SCAN single point (26 atoms, 5×5×5 k-mesh): 39 s on 16 vCPUs (Intel Xeon).", "Together these used 17 vCPU-minutes."]}}